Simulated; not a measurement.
{"formula": "USnN", "space_group": "P4/nmm", "property": "optical response and colour of a metal", "method": {"name": "r²SCAN", "program": "dft", "known_error": "In our tests on 21 metals, its reflectance near 633 nm missed the measured one by 4 percentage points in the median, but by 19 to 28 in copper, TiN and AuAl₂, and in an earlier test by 38 in VN."}, "notes": ["The spectrum is that of independent particles, without local fields or spin–orbit coupling. The free electrons' damping isn't calculated, but taken as 0.1 eV. The transitions between bands are smeared by 0.1 eV, and their lifetimes, which would smooth peaks and dips, are left out.", "A reflectance is a flat surface's at normal incidence, and the colour is that of its mirror reflection in daylight. They and ε are means over polarisations. The film is free-standing and has that mean ε, and the sunlight is AM1.5G. The sphere is far smaller than the wavelength, and a value for a range is a mean over photon energy.", "These are the figures of the magnetic order that is given, and can change much with that order. The plasma energy and colour can be far off if the moments are false. Correlation, which makes the electrons of a narrow f band heavier, is left out, so the real plasma energies are probably lower. r²SCAN misplaces the f levels of uranium, so the transitions from or to them are unreliable.", "The lowest plasmon is taken as the first energy at which ε₁ rises through zero with an ε₂ under 2, or under 5 if that zero is sharp. The strongest peak of energy loss can lie far higher. Over 8 eV ε₁ often grazes zero, so the plasmon can be many eV wide, and another zero could have counted. Its energy hasn't been tested against measurement.", "The remaining notes are on the crystal's structure and ground state.", "A partly filled 5f shell has several states in r²SCAN, and a calculation can end in one that is up to 0.1 eV per atom above the lowest, with another gap and another ranking of the magnetic orders. In our tests, r²SCAN's volumes for metals with moments on uranium ran from 4% too small to 7% too large. In our tests against measurement, r²SCAN bound U₂N₃ too strongly, by 0.12 to 0.15 eV per atom, though it had UN's formation energy right.", "DFT can miss strong correlation in the 5f bands of uranium, so the real states at the Fermi level may be quite different.", "r²SCAN can give a metal moments that are too large, or that the real one lacks, and can choose the wrong order."], "caution": "The crystal's structure or ground state is in some doubt; see the notes after the results.", "values": {"unscreened_plasma_energy_of_free_electrons_eV": 3.94, "least_unscreened_plasma_energy_over_polarisations_eV": 1.38, "polarisation_of_plasmon_and_onset": "across c", "lowest_plasmon_eV": 14.91, "interband_onset_eV": null, "reflectance_percent": {"450 nm": 50, "550 nm": 51, "633 nm": 56, "650 nm": 56}, "permittivity_at_633_nm": {"ε1": -2.3, "ε2": 18}, "interband_ε2": {"0.5 eV": 39, "0.75 eV": 30, "1 eV": 23, "1.25 eV": 26, "1.5 eV": 23, "2 eV": 17, "3 eV": 12, "5 eV": 7.8}, "plasmonic_quality_−ε1/ε2_at_633_nm": 0.13, "colour_CIELAB": {"L*": 77, "a*": 3, "b*": 2, "C*": 4}, "sunlight_absorbed_by_an_opaque_piece_percent": 45, "daylight_through_a_10_nm_film_percent": 30, "width_of_hyperbolic_range_eV": 0.0, "absorption_of_a_small_sphere_in_water_um2_per_um3": {"400 to 700 nm": 17, "700 to 1350 nm": 4.8}, "mean_interband_ε2_from_800_to_2500_nm": 27}, "structure": {"origin_choice": 2, "cell": {"a": 3.969, "c": 7.832}, "sites": [["U", "2c", 0.25, 0.25, 0.1403], ["Sn", "2c", 0.25, 0.25, 0.5811], ["N", "2a", 0.75, 0.25, 0]], "relaxed_in": "r²SCAN", "starting_structure": "a guess, made by putting other elements into another crystal's structure, and relaxing or resizing it with learned potentials"}, "ground_state": {"method": "r²SCAN", "program": "dft", "energy_above_hull_meV_per_atom": 0, "magnetic_order": "ferromagnetic"}, "notes_on_the_results": {"notes": ["The free electrons' plasma energy is 3.94 eV (4.7 across c and 1.4 along c). The plasmon is given for light polarised across c, where the crystal conducts best. That polarisation's ε₁ first rises through zero at 1.06 eV, but with an ε₂ of 31 that is too damped to count as a plasmon. The lowest zero that is sharp, or has little loss, is the plasmon at 14.91 eV.", "Up to 8 eV, the mean ε₂ of the transitions between bands has a local peak of 8.5 at 5.5 eV. For light polarised across c, the ε₂ of the transitions between bands is already over 1 at 0.3 eV, the lowest energy that is looked at, so no onset is given. A clear window, in which it stays under 1 just above the plasmon, is looked for only where the plasmon lies under 5 eV.", "At 633 nm, by axis, ε is −6.9 + 19i across c and 7.0 + 16i along c. Depending on the polarisation, it reflects 61% across c and 45% along c, a contrast of 16 points.", "Between 0.5 and 5 eV, a small sphere of it in water absorbs with its most prominent peak at 4.26 eV, where its cross-section for each volume is 54 μm² per μm³ and ε is −0.29 + 6.3i for the polarisation that absorbs most. The sphere's plasmon needs ε₁ near −3.5 and a small ε₂.", "From 1.26 eV to 3.31 eV, ε₁ is negative for one polarisation and positive for another, and that is the widest of several such stretches. But to count as hyperbolic it has to be larger in size than ε₂ in both, and no such range is 0.05 eV wide. Within that stretch it comes nearest at 2.12 eV, where ε is −6.7 + 16i across c and 6.9 + 13i along c.", "The remaining notes are on the crystal's structure and ground state.", "The ground state's moments on uranium are the spins alone, without the orbital moments that spin–orbit coupling brings. The real moments on uranium, and their order, may be quite different, and in many such metals they vanish."]}, "run_times": {"this_property": ["r²SCAN single point with independent-particle optics (6 atoms, 810 k-points, 60 empty bands, k·p interpolation between the k-points, spin-polarised): 49 min on 4 vCPUs (Intel Xeon)."]}}